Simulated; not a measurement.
{"formula": "TaRuSb", "space_group": "F-43m", "property": "piezoelectric response", "method": {"name": "r²SCAN, from the Berry phases and stresses of strained cells, the Born charges and the vibrations at Γ, at 0 K", "program": "dft", "known_error": "In our tests of r²SCAN on three crystals like wurtzite, d₃₃ was 2 to 20% from the measured one, and a soft crystal's coefficients, or those whose electrons' and atoms' parts largely cancel, can be much further off."}, "notes": ["The coefficients are the independent ones of one domain, in Voigt's notation, with x along a and y in the plane of a and b. e is for a held strain, and d for a free crystal.", "The values leave out spin–orbit coupling."], "caution": "The crystal's structure or ground state is in some doubt; see the notes after the results.", "values": {"largest_longitudinal_e_C_per_m2": 1.33, "largest_longitudinal_d_pC_per_N": 8.4, "largest_shear_d_pC_per_N": 14.6, "size_of_hydrostatic_d_pC_per_N": 0.0, "largest_longitudinal_g_mV_m_per_N": 30.1, "largest_thickness_coupling_k2_percent": 2.2, "largest_shear_thickness_coupling_k2_percent": 6.0, "largest_clamped_film_e31f_C_per_m2": 1.38, "largest_harvesting_figure_GPa": 7.1, "e_C_per_m2": {"e14": -1.15}, "d_pC_per_N": {"d14": -14.6}, "elastic_constants_GPa": {"C11": 294, "C12": 141, "C44": 79.1}}, "structure": {"cell": {"a": 6.154}, "sites": [["Ta", "4a", 0, 0, 0], ["Ru", "4c", 0.25, 0.25, 0.25], ["Sb", "4b", 0.5, 0.5, 0.5]], "relaxed_in": "r²SCAN", "starting_structure": "a calculated one from the Materials Project"}, "ground_state": {"method": "r²SCAN", "program": "dft", "energy_above_hull_meV_per_atom": 0, "magnetic_order": "none"}, "notes_on_the_results": {"notes": ["The longitudinal e is largest in size along [111], at −1.33 C/m². Of that, −0.53 comes from the electrons with the atoms held, and −0.80 from the atoms' shifts, to which the vibration at 233 cm⁻¹ (69% Ru and 27% Sb, by kinetic energy) gives −1.45.", "A plate's most nearly longitudinal thickness vibration has a coupling k² of up to 2.2%, with the plate's normal along [111]. Along it, the static permittivity with the cell held is 29.7, and the stiffness against stretching is 297 GPa. A shear thickness vibration's k² is up to 6.0%, with the normal along [110].", "In a film that its substrate holds in the plane, the transverse coefficient e₃₁,f, which is the charge on its faces for a stretch in the plane, is up to 1.38 C/m² in size, with the film's normal along (x, y, z) = (0.47, 0.47, 0.75). The harvesting figure e₃₁,f²/ε is up to 7.1 GPa, with the normal along (x, y, z) = (0.47, 0.47, 0.74), where the film's relative permittivity is 30.5.", "In size, the largest longitudinal d is 8.4 pC/N, along [111]. The largest voltage coefficient g of a plate with electrodes on its faces, which is d over the free crystal's permittivity, both along its normal, is 30.1 mV m/N, along [111]. The largest shear coefficient of any cut is 14.6 pC/N in size, with the field along [001], and the shear in the plane normal to the field. The crystal isn't polar, so an equal pressure on all sides gives no polarisation.", "The remaining notes are on the crystal's structure and ground state.", "Without spin–orbit coupling, a narrow gap in r²SCAN of a compound of Sb, Te, Hg or Tl can be too wide as well as too narrow."]}, "run_times": {"this_property": ["r²SCAN DFPT Γ-point phonons, permittivity and Born charges with their ground state (3 atoms, 6×6×6 k-mesh, 6×6×6 k-mesh for the field's response in a reduced basis): 56 s on 4 vCPUs (AMD EPYC).", "r²SCAN single point with Berry-phase polarisation, 3 runs (3 atoms, 6×6×6 k-mesh): 4 to 7 s each on 4 vCPUs (AMD EPYC), summing to 17 s.", "Together these used 4.9 vCPU-minutes."]}}